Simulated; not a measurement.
{"formula": "Bi2Te2S", "space_group": "R-3m", "property": "point defect", "of": {"defect": "N on S's site"}, "method": {"name": "r²SCAN+rVV10 supercell at one k-point, searched from several starting structures in PBEsol, corrected for its size, and set against HSE06's band edges", "program": "VASP 6.6.1, with our DFT code for the band edges and the permittivity, and pydefect 0.10.1 for the correction", "known_error": "Twenty-four acceptors' levels were 0.26 eV from measured ones on average, and mostly too deep; formation energies were 0.5 eV off for Schottky and Frenkel pairs, nearly all in halides, and a like calculation of neutral oxygen vacancies was 0.8 eV off."}, "notes": ["Charges from +1 to −1 were calculated, in a supercell of 50 atoms whose images lie 11.3 Å apart. There, at one mean-value k-point, away from Γ, VASP relaxed eight defect structures with PBEsol, and then, with r²SCAN+rVV10, the best at each charge that the defect held. A relaxation stops, often at its first step in the second functional, once it is predicted to gain under 4 meV more in the first or 8 meV in the second, and that gain is counted. One that runs out of steps may have up to 50 meV left. The size correction (after Kumagai and Oba) uses a static permittivity of 16 to 84 by axis.", "N₂ is taken as no richer than at 1000 K and 1 bar, and all else is at 0 K.", "Only the nearest neighbours are listed, so longer bonds may be left out.", "The remaining notes are on the crystal's structure and ground state.", "The ground state's two gaps alone don't show whether spin–orbit coupling has inverted the bands.", "Without spin–orbit coupling, the gap in r²SCAN+rVV10 of a compound of Pb, Bi or Po can be far wider than the real one, as it is in PbTe and Bi₂Te₃.", "With spin–orbit coupling a gap in r²SCAN+rVV10 is usually too narrow, unless the bands are inverted, so it needn't be nearer the real one than the gap without."], "caution": "The crystal's structure or ground state is in some doubt; see the notes after the results.", "structure": {"cell": {"a": 4.256, "c": 30.538}, "sites": [["Bi", "6c", 0, 0, 0.3901], ["Te", "6c", 0, 0, 0.2185], ["S", "3a", 0, 0, 0]], "relaxed_in": "r²SCAN+rVV10", "starting_structure": "a measured one from the Crystallography Open Database"}, "values": {"host_band_gap_eV": 0.78, "stable_charges": [0, -1], "transition_levels": [{"charges": "0/-1", "above_valence_band_eV": 0.0, "below_conduction_band_eV": 0.78, "kind": "shallow acceptor"}], "formation_energy_with_fermi_level_at_valence_band_top_eV": {"+1": 4.4, "0": 3.7, "-1": 3.71}, "formation_energy_with_fermi_level_in_mid_gap_eV": 3.31, "growth_for_these_energies": {"favours_the_defect": "most", "chemical_potentials_from_elements_at_0_K_eV": {"N": -1.03, "S": -0.79}, "in_equilibrium_with": ["N₂ gas at 1000 K and 1 bar", "solid Bi₂Te₃ from the Materials Project", "solid Bi₄Te₃ from the Materials Project"]}}, "ground_state": {"method": "r²SCAN+rVV10", "program": "our DFT code", "energy_above_hull_meV_per_atom": 0, "magnetic_order": "none"}, "notes_on_the_results": {"notes": ["Aligned by the mean electrostatic potential, HSE06's valence-band top lies 0.16 eV below r²SCAN+rVV10's, and its conduction-band bottom 0.05 eV above r²SCAN+rVV10's, whose gap is 0.57 eV with the supercell's settings. These values leave out spin–orbit coupling, which narrows the ground state's gap by 0.41 eV. Unless it is said below, a deep level stays put while those edges move, so its depth changes by that edge's shift.", "The level (0/−1) is shallow: no deeper state of its hole was found by a search that began in PBEsol, and a hydrogen-like model with a calculated band mass of 0.27 free-electron masses binds it by under 0.01 eV. No positive state was found to be stable in the gap (though the crossing (+1/−1) lies only 0.35 eV inside the valence band).", "At a charge of −1, it has 4 Bi at 2.37 to 3.12 Å, where S had 6 Bi at 3.01 Å, and lies 0.5 Å off the site.", "At a charge of +1 it or the atoms near it can rearrange, but the best such structure that was found misses being stable by 0.69 eV where it comes nearest: it has 1 S at 1.76 Å and 4 Bi at 2.48 to 3.03 Å, where S had 6 Bi at 3.01 Å, and lies 1.6 Å off the site, and one S atom has moved 0.9 Å towards the defect's site.", "The remaining notes are on the crystal's structure and ground state.", "Learned potentials relaxed some other structures of this formula and put them higher, and DFT didn't calculate them, so one may still be lower."]}, "run_times": {"this_property": ["Our DFT code, r²SCAN single point, 2 runs (5 atoms): 3 s (64 k-points) and 5 s (338 k-points) on 4 vCPUs (AMD EPYC).", "Our DFT code, r²SCAN single point with band energies, 3 runs (5 atoms): from 3 s (169 k-points, bands at 3 k-points) to 6 s (169 k-points, bands at 88 k-points) on 4 vCPUs, summing to 14 s.", "Our DFT code, HSE06 single point with band energies (5 atoms, 100 k-points, bands at 3 k-points): 28 s on 16 vCPUs (AMD EPYC).", "Our DFT code, r²SCAN DFPT Γ-point phonons, permittivity and Born charges with their ground state (5 atoms, 338 k-points, further k-points of its own for the field's response): 2.3 min on 4 vCPUs (Intel Xeon 6975P-C).", "pydefect, finite-size charge corrections, 7 runs: 2 s each on 4 vCPUs (Intel Xeon), summing to 14 s.", "Its runs, timed or not, include those on the perfect crystal, and any on an element, but not those behind its hull of competing phases."]}}